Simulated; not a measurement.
{"material": "amorphous Al₂O₃ on Ga₂AsP", "family": "amorphous insulators on silicon, germanium and other cubic channels", "design": {"channel": "Ga2AsP", "host": "Al", "guest": "Al", "share": 0.3, "nitrogen": 0}, "what": "one periodic stack of amorphous Al₂O₃ and Ga₂AsP(001), with two interfaces", "formula": "Al60Ga48As20O102P20", "method": "A stack is periodic, with two abrupt interfaces on Ga₂AsP(001), and has no native oxide, interlayer, hydrogen or fixed charge. Both of the channel's faces end in Ga. The insulator has just enough extra anions to take the electrons of the faces' cut bonds. The channel is an unstrained, ordered cell of eight atoms, and not a random alloy. The insulator was melted and quenched between the faces by the learned potential PET-MAD, with every mass set to 25 u, under restraints that keep the channel whole, its back bonds free of anions, the anions apart and the film unpolarised. Then r²SCAN relaxed it for up to about eight steps at one k-point, with the channel's inner planes held, and lined up the two sides by the potentials at their atoms. The insulator's edges are medians over 6 cells of the glass alone, which PET-MAD quenched and r²SCAN relaxed. They are from PBE0 with 1/ε∞ of exact exchange, in one snapshot of PET-MAD's zero-point and 300 K vibrations. The channel's edges are HSE06's at r²SCAN's lattice, with the valence edge raised as spin–orbit coupling raises r²SCAN's. The code is our DFT code, but for the channel's lattice and spin–orbit shift and the glass's ε∞, which are VASP's.", "check_against_measurements": {"summary": "This method failed its check, against internal photoemission from one group on 12 channels and photoemission from seven groups on silicon. Between channels, a change in the insulator's conduction edge over the channel's valence edge was 0.68 eV off (root mean square), where 0.5 was allowed and predicting no change gives 0.70. A change of insulator was 0.69 eV off for electrons, against 0.64, and 0.87 for holes, against 0.92. Without silica, both were about twice as far off as predicting no change. Against internal photoemission, the conduction edges of insulators other than silica lay 0.5 eV too low on silicon, on average, and 0.5 eV too high on germanium. Barriers for holes were 0.7 eV too high on average, and Al₂O₃'s and HfO₂'s on silicon 0.9 to 2.3 eV too high. Nine of the alloy channels weren't compared, SiGe among them. The channel's gap, which the barrier for electrons subtracts, is unchecked, as are the density, the permittivity and the bonds.", "properties": {}}, "caveats": ["The potential feels no long-range field, and it sets where the ions near the interface end up, and so the interface's dipole. Melting eight pairs again in r²SCAN moved their mean barriers by up to 0.7 eV, and the standard errors leave that out.", "A stack has a gap if r²SCAN gives it over 0.3 eV at its one k-point. The others are averaged in, and the mean is unsound if they are the majority.", "By our own rule, a cell is partly crystallised if its cations' strongest Bragg peak is over half a perfect crystal's. Glassy ones have 0.15 to 0.4 of it, and some lie between.", "The hybrid's gaps of these glasses can miss those of real films by about 2 eV either way. Silica's is 9.9 eV against a measured 8.9 (Afanas'ev and Stesmans, 2000)."], "this_stack": {"electron_barrier_ev": 2.021, "hole_barrier_ev": 3.414, "r2scan_gap_at_one_k_point_ev": 1.863}, "mean_of_all_stacks": {"electron_barrier_ev": 2.061, "hole_barrier_ev": 3.374, "percent_with_a_gap": 100.0}, "partly_crystallised": false, "strongest_bragg_peak_of_the_cations": 0.242, "mean_atom_of_the_channel_faces": {"bonds_to_insulator_anions": 1.875, "bonds_to_insulator_cations": 0.25, "bonds_along_the_face": 0.0, "share_with_under_four_bonds": 0.188}, "largest_force_left_ev_angstrom": 0.077, "quench_ps": 13.8, "structure_from_learned_potential": {"lattice_angstrom": [[11.115, 0.0, 0.0], [0.0, 11.115, 0.0], [0.0, 0.0, 31.986]], "sites_fractional": [["Ga", 0.0052, 0.016, 0.4341], ["Ga", 0.233, 0.212, 0.4495], ["Ga", 0.0154, 0.5051, 0.4187], ["Ga", 0.2195, 0.7182, 0.4245], ["Ga", 0.5047, 0.0221, 0.4359], ["Ga", 0.7149, 0.2445, 0.4303], ["Ga", 0.5383, 0.5045, 0.4385], ["Ga", 0.7293, 0.7381, 0.4389], ["P", 0.1369, 0.359, 0.3922], ["As", 0.3631, 0.1278, 0.3929], ["P", 0.12, 0.8785, 0.3929], ["As", 0.3881, 0.6195, 0.3945], ["P", 0.6245, 0.3837, 0.3862], ["As", 0.8661, 0.1286, 0.3917], ["P", 0.6246, 0.8801, 0.3954], ["As", 0.8698, 0.6377, 0.3886], ["Ga", 0.005, 0.2501, 0.3482], ["Ga", 0.2459, 0.0015, 0.3478], ["Ga", 0.0031, 0.7535, 0.3461], ["Ga", 0.249, 0.4952, 0.3492], ["Ga", 0.4975, 0.2498, 0.3481], ["Ga", 0.7435, 0.9975, 0.3484], ["Ga", 0.5067, 0.7536, 0.3495], ["Ga", 0.7493, 0.5053, 0.3455], ["P", 0.125, 0.125, 0.3041], ["As", 0.375, 0.375, 0.3041], ["P", 0.125, 0.625, 0.3041], ["As", 0.375, 0.875, 0.3041], ["P", 0.625, 0.125, 0.3041], ["As", 0.875, 0.375, 0.3041], ["P", 0.625, 0.625, 0.3041], ["As", 0.875, 0.875, 0.3041], ["Ga", 0.0044, 0.0, 0.2606], ["Ga", 0.2456, 0.25, 0.2606], ["Ga", 0.0044, 0.5, 0.2606], ["Ga", 0.2456, 0.75, 0.2606], ["Ga", 0.5044, 0.0, 0.2606], ["Ga", 0.7456, 0.25, 0.2606], ["Ga", 0.5044, 0.5, 0.2606], ["Ga", 0.7456, 0.75, 0.2606], ["P", 0.125, 0.375, 0.2172], ["As", 0.375, 0.125, 0.2172], ["P", 0.125, 0.875, 0.2172], ["As", 0.375, 0.625, 0.2172], ["P", 0.625, 0.375, 0.2172], ["As", 0.875, 0.125, 0.2172], ["P", 0.625, 0.875, 0.2172], ["As", 0.875, 0.625, 0.2172], ["Ga", 0.0044, 0.25, 0.1738], ["Ga", 0.2456, 0.0, 0.1738], ["Ga", 0.0044, 0.75, 0.1738], ["Ga", 0.2456, 0.5, 0.1738], ["Ga", 0.5044, 0.25, 0.1738], ["Ga", 0.7456, 0.0, 0.1738], ["Ga", 0.5044, 0.75, 0.1738], ["Ga", 0.7456, 0.5, 0.1738], ["P", 0.125, 0.125, 0.1303], ["As", 0.375, 0.375, 0.1303], ["P", 0.125, 0.625, 0.1303], ["As", 0.375, 0.875, 0.1303], ["P", 0.625, 0.125, 0.1303], ["As", 0.875, 0.375, 0.1303], ["P", 0.625, 0.625, 0.1303], ["As", 0.875, 0.875, 0.1303], ["Ga", 0.0005, 0.0081, 0.088], ["Ga", 0.248, 0.2475, 0.0865], ["Ga", 0.0052, 0.5008, 0.0892], ["Ga", 0.247, 0.7464, 0.087], ["Ga", 0.5067, 0.0023, 0.088], ["Ga", 0.7373, 0.2557, 0.0819], ["Ga", 0.5076, 0.5022, 0.0844], ["Ga", 0.7449, 0.7452, 0.0862], ["P", 0.1275, 0.3829, 0.0465], ["As", 0.3888, 0.1301, 0.0437], ["P", 0.1403, 0.8926, 0.0484], ["As", 0.3658, 0.6158, 0.0381], ["P", 0.6244, 0.396, 0.0355], ["As", 0.8686, 0.1183, 0.0407], ["P", 0.6195, 0.8721, 0.0424], ["As", 0.8878, 0.6287, 0.0449], ["Ga", 0.9881, 0.2743, 0.008], ["Ga", 0.2708, 0.995, 0.001], ["Ga", 0.0095, 0.783, 0.0103], ["Ga", 0.2434, 0.4773, 0.991], ["Ga", 0.4772, 0.2808, 0.9952], ["Ga", 0.7648, 0.964, 0.9975], ["Ga", 0.4564, 0.7866, 0.005], ["Ga", 0.7977, 0.5081, 0.9896], ["Al", 0.6817, 0.2751, 0.7836], ["Al", 0.9047, 0.5281, 0.8957], ["Al", 0.6999, 0.6296, 0.6366], ["Al", 0.1305, 0.4102, 0.5766], ["Al", 0.9152, 0.7524, 0.9351], ["O", 0.7867, 0.5055, 0.5353], ["O", 0.5747, 0.3594, 0.6894], ["O", 0.9537, 0.7948, 0.7284], ["O", 0.1457, 0.4271, 0.8279], ["Al", 0.5395, 0.3664, 0.6367], ["O", 0.3797, 0.0107, 0.7495], ["O", 0.233, 0.2474, 0.8911], ["O", 0.9829, 0.0702, 0.6397], ["Al", 0.1291, 0.0516, 0.6547], ["Al", 0.7894, 0.0247, 0.8996], ["O", 0.2372, 0.0026, 0.878], ["O", 0.4487, 0.973, 0.6456], ["O", 0.5894, 0.023, 0.7011], ["Al", 0.8823, 0.1351, 0.8135], ["Al", 0.3235, 0.991, 0.6124], ["O", 0.8557, 0.8623, 0.9007], ["O", 0.9707, 0.4706, 0.6822], ["Al", 0.6428, 0.7103, 0.7326], ["O", 0.9222, 0.2576, 0.6985], ["O", 0.3095, 0.273, 0.7532], ["Al", 0.503, 0.1164, 0.6666], ["O", 0.8097, 0.2783, 0.8228], ["Al", 0.4511, 0.4733, 0.531], ["O", 0.1428, 0.8634, 0.7516], ["Al", 0.1022, 0.3179, 0.8618], ["O", 0.1205, 0.0998, 0.5449], ["Al", 0.9519, 0.1109, 0.7172], ["Al", 0.5426, 0.9956, 0.8433], ["O", 0.7135, 0.0086, 0.6031], ["Al", 0.5755, 0.0967, 0.9286], ["O", 0.2236, 0.0823, 0.7994], ["O", 0.7746, 0.7714, 0.4948], ["O", 0.94, 0.2779, 0.5182], ["O", 0.7477, 0.1302, 0.7731], ["O", 0.6374, 0.4863, 0.6186], ["Al", 0.1515, 0.6758, 0.918], ["Al", 0.5642, 0.2636, 0.5007], ["Al", 0.8989, 0.2572, 0.5717], ["Al", 0.1248, 0.048, 0.8415], ["O", 0.322, 0.5123, 0.5561], ["O", 0.3628, 0.8733, 0.9678], ["Al", 0.0134, 0.3314, 0.6596], ["O", 0.721, 0.3225, 0.4824], ["Al", 0.6677, 0.4395, 0.5658], ["O", 0.3131, 0.2262, 0.4983], ["O", 0.3503, 0.8332, 0.7987], ["Al", 0.5422, 0.8791, 0.6773], ["O", 0.9986, 0.3319, 0.6046], ["Al", 0.6436, 0.4654, 0.7204], ["O", 0.7224, 0.8418, 0.7255], ["Al", 0.2898, 0.2798, 0.6388], ["O", 0.6407, 0.6153, 0.4637], ["Al", 0.0213, 0.586, 0.6459], ["O", 0.6723, 0.6014, 0.6937], ["Al", 0.1022, 0.7199, 0.7293], ["O", 0.5914, 0.9463, 0.7914], ["Al", 0.9959, 0.1179, 0.5149], ["Al", 0.4526, 0.3213, 0.7275], ["O", 0.2035, 0.5506, 0.944], ["O", 0.1963, 0.9122, 0.6343], ["O", 0.0692, 0.7636, 0.9563], ["O", 0.9984, 0.393, 0.8943], ["Al", 0.8538, 0.8652, 0.694], ["O", 0.0193, 0.7378, 0.5024], ["O", 0.2397, 0.2931, 0.583], ["O", 0.3168, 0.329, 0.9744], ["O", 0.0855, 0.1404, 0.4608], ["O", 0.8855, 0.7762, 0.8059], ["O", 0.6402, 0.0656, 0.8781], ["O", 0.8434, 0.0105, 0.8449], ["Al", 0.7528, 0.3988, 0.8525], ["Al", 0.8838, 0.9949, 0.6035], ["O", 0.8318, 0.0172, 0.706], ["Al", 0.1712, 0.2542, 0.7265], ["Al", 0.2071, 0.2315, 0.9476], ["O", 0.6777, 0.6253, 0.778], ["O", 0.9639, 0.0494, 0.7709], ["Al", 0.3357, 0.129, 0.879], ["O", 0.9361, 0.4957, 0.4689], ["Al", 0.6527, 0.8572, 0.5932], ["O", 0.9312, 0.5263, 0.7701], ["O", 0.0051, 0.661, 0.8919], ["O", 0.0322, 0.1774, 0.8429], ["O", 0.4435, 0.9561, 0.4813], ["O", 0.6209, 0.7827, 0.643], ["O", 0.5025, 0.7898, 0.7232], ["Al", 0.2558, 0.1701, 0.5462], ["O", 0.2565, 0.1215, 0.6335], ["O", 0.388, 0.4156, 0.6333], ["Al", 0.0917, 0.4851, 0.7826], ["O", 0.5798, 0.1678, 0.4526], ["O", 0.7553, 0.3811, 0.7453], ["O", 0.1145, 0.6888, 0.6769], ["O", 0.4247, 0.0567, 0.9172], ["O", 0.5628, 0.2336, 0.9515], ["Al", 0.8969, 0.7484, 0.6002], ["O", 0.9354, 0.9843, 0.4861], ["O", 0.8605, 0.6223, 0.6345], ["O", 0.2747, 0.7574, 0.8908], ["O", 0.0493, 0.7042, 0.6037], ["Al", 0.0492, 0.589, 0.4978], ["O", 0.5715, 0.5711, 0.5429], ["O", 0.5633, 0.2049, 0.6246], ["O", 0.8708, 0.8422, 0.983], ["O", 0.6882, 0.9979, 0.9487], ["O", 0.4781, 0.408, 0.4798], ["Al", 0.8357, 0.6234, 0.7989], ["O", 0.1151, 0.1047, 0.7088], ["Al", 0.853, 0.3996, 0.5002], ["O", 0.6214, 0.402, 0.8211], ["O", 0.1672, 0.3098, 0.6737], ["O", 0.1557, 0.6112, 0.7614], ["Al", 0.1784, 0.7549, 0.631], ["O", 0.8606, 0.1504, 0.9182], ["O", 0.0551, 0.9093, 0.8293], ["Al", 0.4672, 0.886, 0.7654], ["Al", 0.3438, 0.9083, 0.9093], ["Al", 0.9, 0.2974, 0.9273], ["Al", 0.6595, 0.1519, 0.5824], ["Al", 0.9119, 0.8673, 0.8501], ["Al", 0.6986, 0.647, 0.5232], ["Al", 0.2528, 0.944, 0.7755], ["O", 0.821, 0.5466, 0.8467], ["Al", 0.4825, 0.9958, 0.5315], ["O", 0.9067, 0.8743, 0.5651], ["O", 0.2139, 0.0808, 0.9594], ["Al", 0.3819, 0.749, 0.8463], ["O", 0.5281, 0.2277, 0.7652], ["O", 0.5373, 0.8782, 0.56], ["O", 0.3572, 0.0487, 0.5628], ["O", 0.0565, 0.2624, 0.9562], ["O", 0.7467, 0.2923, 0.5795], ["O", 0.8885, 0.1047, 0.5622], ["Al", 0.9168, 0.4015, 0.7314], ["O", 0.5059, 0.4727, 0.7509], ["O", 0.153, 0.5024, 0.6214], ["O", 0.4613, 0.6255, 0.8302], ["O", 0.0719, 0.4856, 0.5356], ["O", 0.8671, 0.8592, 0.6403], ["Al", 0.3095, 0.5446, 0.6094], ["O", 0.8425, 0.6059, 0.9432], ["O", 0.4326, 0.1173, 0.8344], ["O", 0.7837, 0.3988, 0.9051], ["O", 0.1372, 0.5965, 0.4493], ["Al", 0.5484, 0.5315, 0.8012], ["Al", 0.994, 0.8871, 0.775], ["Al", 0.7004, 0.0076, 0.7424], ["O", 0.582, 0.1268, 0.5344], ["O", 0.8696, 0.3637, 0.9798], ["Al", 0.3828, 0.1511, 0.7815], ["O", 0.399, 0.2264, 0.6825], ["O", 0.0643, 0.3487, 0.7518], ["O", 0.7349, 0.7189, 0.5783], ["Al", 0.9132, 0.8439, 0.5118], ["O", 0.464, 0.8731, 0.8697], ["O", 0.3189, 0.6941, 0.6231], ["O", 0.5399, 0.3487, 0.5509]]}, "structure_after_r2scan": {"lattice_angstrom": [[11.115, 0.0, 0.0], [0.0, 11.115, 0.0], [0.0, 0.0, 31.986]], "sites_fractional": [["Ga", 0.0085, 0.014, 0.4346], ["Ga", 0.2465, 0.1957, 0.4506], ["Ga", 0.0204, 0.5031, 0.4193], ["Ga", 0.2236, 0.717, 0.4254], ["Ga", 0.5089, 0.0114, 0.4357], ["Ga", 0.7096, 0.2409, 0.4327], ["Ga", 0.5396, 0.4951, 0.4396], ["Ga", 0.7328, 0.7293, 0.4394], ["P", 0.1409, 0.3568, 0.3928], ["As", 0.3683, 0.1198, 0.3924], ["P", 0.1201, 0.8747, 0.3927], ["As", 0.3904, 0.6173, 0.3949], ["P", 0.623, 0.3776, 0.386], ["As", 0.866, 0.1281, 0.3934], ["P", 0.6301, 0.8751, 0.3956], ["As", 0.8719, 0.632, 0.3888], ["Ga", 0.0052, 0.2503, 0.349], ["Ga", 0.2434, 0.9988, 0.3476], ["Ga", 0.0025, 0.7518, 0.3461], ["Ga", 0.2484, 0.4957, 0.3495], ["Ga", 0.4975, 0.2483, 0.3477], ["Ga", 0.7459, 0.9981, 0.3487], ["Ga", 0.5064, 0.7522, 0.3497], ["Ga", 0.747, 0.502, 0.3457], ["P", 0.125, 0.125, 0.3041], ["As", 0.375, 0.375, 0.3041], ["P", 0.125, 0.625, 0.3041], ["As", 0.375, 0.875, 0.3041], ["P", 0.625, 0.125, 0.3041], ["As", 0.875, 0.375, 0.3041], ["P", 0.625, 0.625, 0.3041], ["As", 0.875, 0.875, 0.3041], ["Ga", 0.0044, 0.0, 0.2606], ["Ga", 0.2456, 0.25, 0.2606], ["Ga", 0.0044, 0.5, 0.2606], ["Ga", 0.2456, 0.75, 0.2606], ["Ga", 0.5044, 0.0, 0.2606], ["Ga", 0.7456, 0.25, 0.2606], ["Ga", 0.5044, 0.5, 0.2606], ["Ga", 0.7456, 0.75, 0.2606], ["P", 0.125, 0.375, 0.2172], ["As", 0.375, 0.125, 0.2172], ["P", 0.125, 0.875, 0.2172], ["As", 0.375, 0.625, 0.2172], ["P", 0.625, 0.375, 0.2172], ["As", 0.875, 0.125, 0.2172], ["P", 0.625, 0.875, 0.2172], ["As", 0.875, 0.625, 0.2172], ["Ga", 0.0044, 0.25, 0.1738], ["Ga", 0.2456, 0.0, 0.1738], ["Ga", 0.0044, 0.75, 0.1738], ["Ga", 0.2456, 0.5, 0.1738], ["Ga", 0.5044, 0.25, 0.1738], ["Ga", 0.7456, 0.0, 0.1738], ["Ga", 0.5044, 0.75, 0.1738], ["Ga", 0.7456, 0.5, 0.1738], ["P", 0.125, 0.125, 0.1303], ["As", 0.375, 0.375, 0.1303], ["P", 0.125, 0.625, 0.1303], ["As", 0.375, 0.875, 0.1303], ["P", 0.625, 0.125, 0.1303], ["As", 0.875, 0.375, 0.1303], ["P", 0.625, 0.625, 0.1303], ["As", 0.875, 0.875, 0.1303], ["Ga", 0.0017, 0.0063, 0.0878], ["Ga", 0.2498, 0.2446, 0.0866], ["Ga", 0.0065, 0.4993, 0.089], ["Ga", 0.2476, 0.7451, 0.0871], ["Ga", 0.5084, 0.0003, 0.0878], ["Ga", 0.7382, 0.2531, 0.0819], ["Ga", 0.5082, 0.5012, 0.0842], ["Ga", 0.7462, 0.7431, 0.0861], ["P", 0.1279, 0.3781, 0.0467], ["As", 0.3888, 0.1259, 0.0435], ["P", 0.1402, 0.8893, 0.048], ["As", 0.3638, 0.6118, 0.0382], ["P", 0.6243, 0.3916, 0.0349], ["As", 0.8677, 0.1133, 0.0403], ["P", 0.6205, 0.8689, 0.0424], ["As", 0.8872, 0.6238, 0.0441], ["Ga", 0.9891, 0.2684, 0.0084], ["Ga", 0.2726, 0.9885, 0.0006], ["Ga", 0.0097, 0.7779, 0.01], ["Ga", 0.2437, 0.4692, 0.9912], ["Ga", 0.4777, 0.2736, 0.9948], ["Ga", 0.766, 0.9571, 0.9966], ["Ga", 0.4572, 0.7816, 0.0055], ["Ga", 0.7958, 0.4984, 0.9896], ["Al", 0.6812, 0.2595, 0.7834], ["Al", 0.9042, 0.5162, 0.8955], ["Al", 0.6993, 0.6119, 0.6352], ["Al", 0.133, 0.3956, 0.5765], ["Al", 0.9151, 0.7415, 0.9348], ["O", 0.7897, 0.4918, 0.5364], ["O", 0.5733, 0.3431, 0.6887], ["O", 0.9529, 0.7832, 0.7275], ["O", 0.1446, 0.4146, 0.8273], ["Al", 0.5392, 0.3517, 0.636], ["O", 0.3791, 0.9944, 0.7495], ["O", 0.2332, 0.2369, 0.8905], ["O", 0.9824, 0.0457, 0.6463], ["Al", 0.1339, 0.0338, 0.6569], ["Al", 0.7909, 0.0138, 0.8987], ["O", 0.2364, 0.9912, 0.8781], ["O", 0.4499, 0.9562, 0.6457], ["O", 0.587, 0.0068, 0.7015], ["Al", 0.8823, 0.1213, 0.8111], ["Al", 0.3234, 0.9705, 0.6135], ["O", 0.8568, 0.851, 0.9001], ["O", 0.9705, 0.4566, 0.6823], ["Al", 0.64, 0.692, 0.7317], ["O", 0.9244, 0.2423, 0.697], ["O", 0.309, 0.2589, 0.7534], ["Al", 0.5022, 0.1003, 0.667], ["O", 0.8122, 0.2654, 0.8216], ["Al", 0.4471, 0.4665, 0.5306], ["O", 0.1426, 0.849, 0.7511], ["Al", 0.1014, 0.3054, 0.8611], ["O", 0.1319, 0.0864, 0.5416], ["Al", 0.9525, 0.0911, 0.7112], ["Al", 0.5423, 0.9829, 0.8429], ["O", 0.7127, 0.9959, 0.6011], ["Al", 0.5767, 0.0864, 0.9278], ["O", 0.2237, 0.0677, 0.7991], ["O", 0.7802, 0.7603, 0.4952], ["O", 0.9395, 0.2644, 0.5186], ["O", 0.7437, 0.1134, 0.7742], ["O", 0.637, 0.4683, 0.6163], ["Al", 0.1507, 0.6659, 0.9179], ["Al", 0.5087, 0.2382, 0.5018], ["Al", 0.8947, 0.2465, 0.5717], ["Al", 0.1248, 0.0356, 0.8412], ["O", 0.32, 0.502, 0.5575], ["O", 0.3627, 0.8652, 0.9675], ["Al", 0.0158, 0.3197, 0.6593], ["O", 0.7311, 0.3319, 0.4782], ["Al", 0.6639, 0.4204, 0.5622], ["O", 0.3409, 0.2024, 0.5007], ["O", 0.3489, 0.8181, 0.7987], ["Al", 0.5438, 0.8624, 0.6774], ["O", 0.9975, 0.3187, 0.6044], ["Al", 0.6433, 0.4482, 0.7197], ["O", 0.7181, 0.8242, 0.7247], ["Al", 0.2909, 0.2633, 0.6397], ["O", 0.6421, 0.6081, 0.464], ["Al", 0.0195, 0.5714, 0.646], ["O", 0.6703, 0.5838, 0.6926], ["Al", 0.1001, 0.706, 0.7294], ["O", 0.5898, 0.9301, 0.7912], ["Al", 0.0001, 0.1079, 0.5167], ["Al", 0.4515, 0.3064, 0.7274], ["O", 0.2029, 0.5416, 0.9443], ["O", 0.1969, 0.8948, 0.6362], ["O", 0.0688, 0.7539, 0.9562], ["O", 0.9993, 0.3817, 0.8941], ["Al", 0.849, 0.8501, 0.6938], ["O", 0.0254, 0.7286, 0.5061], ["O", 0.2426, 0.2774, 0.5832], ["O", 0.3175, 0.322, 0.9742], ["O", 0.0964, 0.1349, 0.4608], ["O", 0.8854, 0.7628, 0.8053], ["O", 0.641, 0.0541, 0.8772], ["O", 0.8456, 0.9989, 0.8443], ["Al", 0.7549, 0.3847, 0.8516], ["Al", 0.8832, 0.9804, 0.6054], ["O", 0.8249, 0.0019, 0.7058], ["Al", 0.1701, 0.2388, 0.7272], ["Al", 0.2078, 0.2251, 0.9472], ["O", 0.6776, 0.6097, 0.7773], ["O", 0.9618, 0.0362, 0.7681], ["Al", 0.3352, 0.1175, 0.8786], ["O", 0.9429, 0.4943, 0.4698], ["Al", 0.6549, 0.8411, 0.5924], ["O", 0.9291, 0.5116, 0.7693], ["O", 0.0048, 0.6493, 0.892], ["O", 0.0331, 0.1651, 0.8418], ["O", 0.4401, 0.9421, 0.4797], ["O", 0.6195, 0.7667, 0.642], ["O", 0.4998, 0.7724, 0.7228], ["Al", 0.2657, 0.1512, 0.5486], ["O", 0.2569, 0.1043, 0.6328], ["O", 0.387, 0.4008, 0.6343], ["Al", 0.0898, 0.4714, 0.782], ["O", 0.5722, 0.1635, 0.4545], ["O", 0.755, 0.3633, 0.7442], ["O", 0.1137, 0.672, 0.6773], ["O", 0.4263, 0.0459, 0.9163], ["O", 0.5647, 0.222, 0.952], ["Al", 0.8962, 0.7335, 0.6001], ["O", 0.9415, 0.9771, 0.4871], ["O", 0.8601, 0.6072, 0.6347], ["O", 0.2749, 0.7461, 0.8909], ["O", 0.0486, 0.6905, 0.6042], ["Al", 0.0567, 0.5809, 0.499], ["O", 0.5734, 0.5554, 0.5412], ["O", 0.5586, 0.1894, 0.6242], ["O", 0.8708, 0.8343, 0.9825], ["O", 0.6888, 0.9874, 0.9477], ["O", 0.4609, 0.4033, 0.4788], ["Al", 0.8354, 0.6099, 0.7982], ["O", 0.1199, 0.0896, 0.7096], ["Al", 0.861, 0.3929, 0.4994], ["O", 0.6225, 0.3868, 0.8207], ["O", 0.1678, 0.2939, 0.674], ["O", 0.1537, 0.5982, 0.7616], ["Al", 0.1777, 0.7383, 0.6319], ["O", 0.8621, 0.1387, 0.9185], ["O", 0.0549, 0.8977, 0.8282], ["Al", 0.4659, 0.8691, 0.7652], ["Al", 0.3442, 0.897, 0.9089], ["Al", 0.9015, 0.2862, 0.9273], ["Al", 0.6494, 0.1364, 0.5812], ["Al", 0.9124, 0.8548, 0.8493], ["Al", 0.7021, 0.6331, 0.5228], ["Al", 0.2518, 0.9292, 0.7755], ["O", 0.8219, 0.5334, 0.8461], ["Al", 0.479, 0.971, 0.5307], ["O", 0.9061, 0.8627, 0.5661], ["O", 0.2163, 0.075, 0.9593], ["Al", 0.3822, 0.7354, 0.8465], ["O", 0.5279, 0.2127, 0.7645], ["O", 0.5431, 0.8553, 0.5573], ["O", 0.3563, 0.0214, 0.5635], ["O", 0.0572, 0.2546, 0.9567], ["O", 0.74, 0.2725, 0.577], ["O", 0.9052, 0.093, 0.5662], ["Al", 0.9158, 0.3849, 0.7309], ["O", 0.5065, 0.4569, 0.7506], ["O", 0.1523, 0.4866, 0.6218], ["O", 0.4627, 0.6123, 0.83], ["O", 0.0778, 0.4695, 0.5347], ["O", 0.8605, 0.8438, 0.6401], ["Al", 0.3094, 0.5299, 0.6109], ["O", 0.8412, 0.5951, 0.9428], ["O", 0.4322, 0.1038, 0.8339], ["O", 0.7847, 0.3864, 0.9045], ["O", 0.1428, 0.5944, 0.4501], ["Al", 0.548, 0.5162, 0.801], ["Al", 0.9934, 0.8763, 0.7738], ["Al", 0.698, 0.9925, 0.7428], ["O", 0.5659, 0.1089, 0.5351], ["O", 0.87, 0.3553, 0.9798], ["Al", 0.3826, 0.1358, 0.781], ["O", 0.3976, 0.2092, 0.6829], ["O", 0.0635, 0.3349, 0.7516], ["O", 0.7365, 0.7025, 0.5782], ["Al", 0.9177, 0.8349, 0.5126], ["O", 0.4642, 0.8603, 0.8694], ["O", 0.3188, 0.6791, 0.6244], ["O", 0.5283, 0.3345, 0.5493]]}, "definitions": "The barrier for holes is the channel's valence edge less the insulator's, and that for electrons is the insulator's conduction edge less the channel's. By our own rule, the glass's valence edge passes over one filled level for every 20 anions, which in oxides usually puts it 0.2 to 0.7 eV under the highest, and with nitrogen can put it further. Its conduction edge passes over up to as many empty levels that are spread over fewer than ten atoms.", "run_times": ["r²SCAN and HSE06 on the channel's crystal in our DFT code (8 atoms): 49 s on 16 vCPUs (AMD EPYC).", "melt, quench and vibrations of the glass with PET-MAD, 6 runs (125 atoms): 1,840 to 2,189 s each on 4 vCPUs (Intel Xeon).", "r²SCAN relaxation of the glass in our DFT code, 6 runs (125 atoms): 111 to 282 s each on 16 vCPUs (AMD EPYC, Intel Xeon).", "levels of the glass in our DFT code, once with HSE06 and twice with dielectric-dependent PBE0, 6 runs (125 atoms): 141 to 354 s each on 16 vCPUs (AMD EPYC, Intel Xeon).", "melt and quench of the insulator on the channel with PET-MAD, 10 runs (250 atoms): 616 to 1,339 s each on 16 vCPUs (AMD EPYC, Intel Xeon).", "r²SCAN relaxation of the stack in our DFT code, 10 runs (250 atoms): 90 to 268 s each on 16 vCPUs (AMD EPYC)."]}